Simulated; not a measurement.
{"formula": "PtS2Cl6", "space_group": "P-1", "property": "spin–orbit splittings at the band edges", "method": {"name": "r²SCAN with spin–orbit coupling", "program": "dft", "known_error": "In our tests on 11 semiconductors with no atom heavier than tellurium, r²SCAN's split-off energies were typically 5% under the measured ones (in Carrier and Wei, arXiv:cond-mat/0403409), while its gaps are usually too narrow, and its spin splittings have had only one test against measurement (Sakano et al., arXiv:1205.3005)."}, "notes": ["The bands, and so the gap, were made self-consistent with spin–orbit coupling, with no atom moved.", "The crystal has an inversion, which with time reversal keeps every level twofold, so no band's spins are split.", "Coordinates of k are in the reciprocal axes of the conventional cell.", "The remaining notes are on the crystal's structure and ground state.", "In a crystal of molecules, the gap in r²SCAN+rVV10 was typically 35 to 45% narrower than by G₀W₀ in our tests.", "With spin–orbit coupling a gap in r²SCAN+rVV10 is usually too narrow, so it needn't be nearer the real one than the gap without."], "caution": "The crystal's structure or ground state is in some doubt; see the notes after the results.", "structure": {"cell": {"a": 4.942, "b": 5.958, "c": 7.959, "alpha": 101.44, "beta": 97.01, "gamma": 101.31}, "sites": [["Pt", "1a", 0, 0, 0], ["S", "2i", 0.2885, 0.2863, 0.2132], ["Cl", "2i", 0.0579, 0.5366, 0.2392], ["Cl", "2i", 0.2831, 0.1913, 0.4443], ["Cl", "2i", 0.3258, 0.1021, 0.8271]], "relaxed_in": "r²SCAN+rVV10", "starting_structure": "a measured one from the Crystallography Open Database"}, "values": {"r²SCAN_gap_without_the_coupling_eV": 2.03, "r²SCAN_gap_with_the_coupling_eV": 1.89, "valence_top_at": "near k = (0.04, −0.29, 0)", "conduction_bottom_at": "zone-boundary point k = (0, 0.5, −0.5)", "valence_spin_splitting_meV": 0, "valence_spin_splitting_coefficient_α_eV_Å": 0, "conduction_spin_splitting_meV": 0, "conduction_spin_splitting_coefficient_α_eV_Å": 0}, "ground_state": {"method": "r²SCAN+rVV10", "program": "dft", "energy_above_hull_meV_per_atom": 61, "magnetic_order": "none"}, "notes_on_the_results": {"notes": ["Without the coupling, neither edge is a threefold level that lies clear of the other bands, so no split-off energy is given.", "The remaining notes are on the crystal's structure and ground state.", "The crystal's relaxation moved far from the starting structure.", "Its cell's a ends 14% longer than in the measured structure from which it began, which is beyond the usual error."]}, "run_times": {"this_property": ["r²SCAN single point (9 atoms, 48 k-points): 8 s on 4 vCPUs (AMD EPYC).", "r²SCAN single point (9 atoms, 192 k-points): 10 s on 16 vCPUs (AMD EPYC).", "r²SCAN single point with band energies (9 atoms, 48 k-points, bands at 185 k-points): 10 s on 16 vCPUs (AMD EPYC).", "r²SCAN single point with band energies, 2 runs (9 atoms, 48 k-points): 11 s (bands at 15 k-points) and 14 s (bands at 47 k-points) on 4 vCPUs (AMD EPYC).", "r²SCAN+SOC single point with band energies (9 atoms, 48 k-points, with a search for the band edges over many further k-points): 11 s on 16 vCPUs (AMD EPYC).", "Together these used 10 vCPU-minutes."]}}